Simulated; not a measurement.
{"formula": "Ca4CdSe5", "space_group": "R-3m", "property": "effective masses", "method": {"name": "r²SCAN+rVV10 without spin–orbit coupling or phonons, as the bare bands' conductivity masses, averaged over each edge's carriers at 300 K", "program": "The DFT code and BoltzTraP2 26.3.1", "known_error": "In our tests against HSE06 with spin–orbit coupling, r²SCAN's mean masses were 8% off for the electrons of 12 semiconductors and 13% off for the holes of nine, which were mostly too light."}, "notes": ["A carrier's mass is the harmonic mean over directions.", "The distance to the next band is the least at one k-point, among the states within 0.1 eV of the edge.", "Spin–orbit coupling splits a degenerate valence top, and can make the holes' density-of-states mass lighter.", "Coordinates of k are in the reciprocal axes of the conventional cell.", "The remaining notes are on the crystal's structure and ground state.", "The gap in r²SCAN+rVV10 is typically 20 to 30% too narrow, by our tests."], "caution": "Some of these results are doubtful; see the notes after them.", "values": {"electron_mass_mₑ": 0.51, "electron_masses_by_direction_mₑ": {"in the ab plane": 0.48, "along c": 0.57}, "electron_density_of_states_mass_mₑ": 1.2, "effective_density_of_conduction_states_at_300_K_per_cm3": 3.5e+19, "conduction_bottom_at": "zone-boundary point k = (0, 0.5, 1)", "distance_to_the_next_conduction_band_eV": 0.33, "hole_mass_mₑ": 0.76, "hole_masses_by_direction_mₑ": {"in the ab plane": 0.71, "along c": 0.89}, "hole_density_of_states_mass_mₑ": 1.8, "effective_density_of_valence_states_at_300_K_per_cm3": 6.3e+19, "valence_top_at": "zone-boundary point k = (0, 0, 1.5)", "distance_to_the_next_valence_band_eV": 0.0}, "structure": {"cell": {"a": 4.152, "c": 50.491}, "sites": [["Ca", "6c", 0, 0, 0.2006], ["Ca", "6c", 0, 0, 0.3982], ["Cd", "3a", 0, 0, 0], ["Se", "3b", 0, 0, 0.5], ["Se", "6c", 0, 0, 0.0988], ["Se", "6c", 0, 0, 0.3024]], "relaxed_in": "r²SCAN+rVV10", "starting_structure": "a calculated one from the Alexandria database"}, "ground_state": {"method": "r²SCAN+rVV10", "program": "dft", "energy_above_hull_meV_per_atom": 24, "magnetic_order": "none"}, "notes_on_the_results": {"notes": ["Two bands meet at the valence top, to within 5 meV.", "A check of the slopes at some points suggests that the interpolation makes the holes about 9% too heavy."]}, "run_times": {"this_property": ["r²SCAN+rVV10 single point with band energies (10 atoms, 49 k-points, bands at 28 k-points): 16 s on 4 vCPUs (Intel Xeon).", "r²SCAN+rVV10 single point with band energies, 5 runs (10 atoms, 49 k-points): from 7 s (bands at 135 k-points) to 36 s (bands at 320 k-points) on 16 vCPUs, summing to 99 s.", "BoltzTraP2, band interpolation and Boltzmann transport (10 atoms, 7 bands, 633 irreducible k-points): 15 s on 4 vCPUs (AMD EPYC).", "Together these used 28 vCPU-minutes."]}}